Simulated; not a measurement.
{"material": "A free film of polar orthorhombic (Pca2₁) Hf0.5Zr0.5O2 with (011) faces, 8 layers of cations thick, in a 1×2 cell, at its crystal's own lattice, with 1 × (O²⁻ added on the polarisation's positive face and O²⁻ taken off on its negative one) in the cell", "series": ["A free film of a compound in the phase polar orthorhombic (Pca2₁) with (011) faces, 8 layers of cations thick, in a 1×2 cell, at its crystal's own lattice, with 1 × (O²⁻ added on the polarisation's positive face and O²⁻ taken off on its negative one) in the cell. What changes is the compound.", "A free film of polar orthorhombic (Pca2₁) Hf0.5Zr0.5O2 with (011) faces, in a 1×2 cell, at its crystal's own lattice, with 1 × (O²⁻ added on the polarisation's positive face and O²⁻ taken off on its negative one) in the cell. What changes is the thickness.", "A free film of polar orthorhombic (Pca2₁) Hf0.5Zr0.5O2 with (011) faces, 8 layers of cations thick, in a 1×2 cell, at its crystal's own lattice. What changes is what cancels the polarisation's bound charge."], "method": "Plane-wave PAW DFT in VASP 6.6.1, with static nuclei and a 600 eV cutoff, on a neutral periodic film of Zr16Hf16O64 with 14 Å of vacuum and a dipole correction. It was cut from the crystal's r²SCAN+rVV10 structure (indexed on a cell of 5.248, 5.039 and 5.061 Å at 90.0°, 90.2° and 90.0°), with a face of 5.248 × 14.284 Å at 89.9°. Hf and Zr fill alternate planes, which cross the film. Energies are on a 2×1 k-mesh that is shifted off Γ. Levels are on a 2×1 one with Γ, which can miss a band's edge, and so are HSE06's energies, as differences from r²SCAN+rVV10's. One-shot HSE06 is HSE06's energy and levels on r²SCAN+rVV10's orbitals, without self-consistency. There is no vibrational energy, substrate or electrode. The learned potential PET-MAD, with an electrostatic term of ours, relaxed 984 arrangements of a face on 2 cuts of the crystal, with the inside held, and then 50 whole films. It also relaxed 9 starts made from the forms that like films take at another thickness or strain, in a smaller cell or in a like compound, or from its own with Hf and Zr exchanged. This film comes from such a start. With steps from PET-MAD, r²SCAN+rVV10 relaxed 6 structures, and this is the lowest that keeps the phase. The others ended +0.04, +0.11, +0.15, +0.24 and +0.54 eV from it. No larger cell was searched, and no other phase unless this film or a like one fell into it. Its cations were cut only as they can be in the face's smallest cell. Every atom was free, with no symmetry. The other functionals' values are single points on that structure and on its crystal's. By our own marks, a film keeps its phase if at most a twentieth of its middle layers' bonds break, as few are new, and as vectors they lie within 0.35 Å of the crystal's on average. A bond that moves by over 1.2 Å counts as broken.", "known_errors": ["We have no measured energy for this sort of ending.", "The crystals' ionisation energies in HSE06, one-shot or self-consistent, against 9 from photoemission on oxides and GaN: 7% off on average (our mark is 10%), and 3 are too large in size; the changes between them are 71% off (mark 50%), and 24 of 27 go the right way. This missed our marks.", "A search with twice the effort, from another seed, found a lower form, by over 0.02 J/m², in 3 of 34 films with an ending or moved ions that keep their phase. The largest gain was 0.09 J/m², or 8% of their mean surface energy.", "The records give the forms so found, but a film with no such start may have missed as much.", "In PBEsol, Quantum ESPRESSO's energies for each area differ from VASP's by 1.1% on average, in 82 of our bare films.", "On average over the 306 of our bare Hf0.5Zr0.5O2 films that had both, one-shot HSE06 differs from self-consistent HSE06 by 0.2% in the energy for each area, +0.05 eV (+0.6%) in the ionisation energy and +0.13 eV (+2.4%) in the gap."], "doubts": ["Some of these results are doubtful; see the notes after them."], "thickness_at_the_crystal's_density_nm": 1.43, "r²SCAN+rVV10_phase": "Of the 162 bonds that its middle has as cut, it has broken 0, and it has made 1 new. As vectors they lie 0.18 Å from the crystal's. The coordination there is 6.7. So it keeps its phase.", "energies": {"about": "The film's energy over that of its crystal, for the area of its two faces, so it's their mean.", "surface_energy_J_per_m2": {"r²SCAN+rVV10": 1.878, "r²SCAN": 1.637, "PBEsol": 1.526, "LDA": 1.757, "one-shot HSE06": 1.522, "spread_as_percent_of_the_main_value": 19}, "the_compound's_usual_phase": "monoclinic (P2₁/c)", "the_film's_energy_over_that_phase's_crystal_meV_per_cation": {"r²SCAN+rVV10": 587.8, "r²SCAN": 533.2, "PBEsol": 501.5, "LDA": 557.2, "one-shot HSE06": 511.2}, "its_own_crystal's_part_of_that_meV_per_cation": {"r²SCAN+rVV10": 38.7, "r²SCAN": 54.6, "PBEsol": 55.2, "LDA": 43.3, "one-shot HSE06": 66.1}, "energy_of_the_change_from_the_bare_film_eV": {"for": "each pair of charges", "r²SCAN+rVV10": -1.468, "r²SCAN": -1.318, "PBEsol": -1.179, "LDA": -1.129, "one-shot HSE06": -1.061, "methods_agree_on_the_sign": "yes"}}, "r²SCAN+rVV10_stress": {"about": "The film's stress beyond its crystal's, as the mean of its two faces. It's positive where a face would shrink, and x is along the cell's first axis.", "surface_stress_N_per_m": {"xx": -0.6, "yy": 5.17, "xy": -0.31}}, "r²SCAN+rVV10_polarisation": {"the_crystal's_bound_charge_by_formal_charges": "1.82 e on each face of the cell (39 μC/cm²), positive on the bottom", "opposite_charge_of_the_moved_ions_e": 2, "cations'_mean_shift_against_the_anions_along_x_y_and_the_normal_A": {"in_the_crystal": [0.016, 0.204, -0.203], "in_the_film's_middle": [0.018, 0.226, -0.224]}, "about_that_shift": "The film's is the crystal's, plus the mean change in each middle cation's offset from the centre of the 8 anions that are its nearest in the unstrained crystal.", "that_shift_in_the_middle_along_the_crystal's_as_percent_of_it": 110}, "levels_eV": {"the_top's_vacuum_over_the_bottom's": {"r²SCAN+rVV10": 0.18, "r²SCAN": 0.18, "PBEsol": 0.16, "LDA": 0.16}, "about_the_edges": "Against the vacuum beside each face. The film's own edges are its last filled and first empty levels, wherever in the film they lie. The crystal's edges are those of the bulk, placed by the mean potential at the middle layers' cations, so they leave out surface states and confinement.", "the_film's_own_edges": {"r²SCAN+rVV10": {"top": {"ionisation_energy": 5.82, "electron_affinity": 2.5}, "bottom": {"ionisation_energy": 5.65, "electron_affinity": 2.32}, "gap": 3.32}, "one-shot HSE06": {"top": {"ionisation_energy": 6.57, "electron_affinity": 2.08}, "bottom": {"ionisation_energy": 6.39, "electron_affinity": 1.91}, "gap": 4.49}}, "the_crystal's_edges": {"r²SCAN+rVV10": {"top": {"ionisation_energy": 6.54, "electron_affinity": 1.96}, "bottom": {"ionisation_energy": 6.36, "electron_affinity": 1.79}, "gap": 4.58}, "one-shot HSE06": {"top": {"ionisation_energy": 7.29, "electron_affinity": 1.49}, "bottom": {"ionisation_energy": 7.12, "electron_affinity": 1.32}, "gap": 5.8}}, "change_in_the_crystal's_ionisation_energy_from_the_bare_film_as_the_faces'_mean": {"r²SCAN+rVV10": 0.2, "one-shot HSE06": 0.2, "methods_agree_on_the_sign": "yes"}}, "r²SCAN+rVV10_structure": {"about": "Coordinations are Hoppe's effective ones, with their weighted bond lengths. An anion's charge is Bader's, with its hydrogens'. A face's anions are those down to 1.2 Å under its outer layer of cations.", "space_group_within_0.05_A": "P1", "its_cut_leaves_two_like_faces": false, "the_crystal": {"coordination": 6.8, "bond_A": 2.139, "bader_charge_e": 2.67, "anions": ["8 O on 3 cations at 2.11 Å, -1.33 e", "8 O on 4 cations at 2.18 Å, -1.34 e"]}, "layers_of_cations_from_the_top": {"coordination": [5.0, 6.4, 6.6, 6.8, 6.8, 6.9, 6.7, 5.2], "bond_A": [2.064, 2.131, 2.135, 2.139, 2.146, 2.152, 2.152, 2.076], "bader_charge_e": [2.6, 2.66, 2.66, 2.67, 2.67, 2.67, 2.66, 2.59]}, "spacings_between_them_A": [1.599, 1.887, 1.741, 1.82, 1.724, 1.882, 1.482], "their_changes_from_the_crystal's_percent": [-10.0, 5.2, -2.0, 1.5, -3.0, 4.9, -16.6], "each_face's_anions_and_any_foreign_ones_inside": {"top": ["3 O on 2 cations at 2.02 Å, -1.27 e", "6 O on 3 cations at 2.12 Å, -1.32 e"], "bottom": ["2 O on 2 cations at 2.02 Å, -1.29 e", "6 O on 3 cations at 2.14 Å, -1.31 e"]}, "cell_A": [[5.248, 0.0, 0.0], [0.036, 14.284, 0.0], [0.0, 0.0, 27.9]], "fractional_positions": {"O": "0.5063 0.9819 0.7495; 0.3806 0.4867 0.7459; 0.2375 0.7496 0.7346; 0.2745 0.2444 0.7306; 0.8446 0.4354 0.7271; 0.7145 0.7353 0.7235; 0.7428 0.2237 0.7220; 0.1249 0.0983 0.6868; 0.1105 0.6104 0.6832; 0.1983 0.8810 0.6715; 0.2292 0.3729 0.6667; 0.6218 0.5786 0.6661; 0.7174 0.8716 0.6622; 0.6280 0.0703 0.6619; 0.7241 0.3488 0.6541; 0.3462 0.7368 0.6249; 0.3521 0.2281 0.6207; 0.8376 0.7122 0.6054; 0.8697 0.1882 0.6045; 0.2597 0.5046 0.6038; 0.2635 0.0021 0.6005; 0.7532 0.4853 0.5945; 0.7583 0.9802 0.5870; 0.1162 0.3605 0.5576; 0.1220 0.8598 0.5573; 0.2213 0.6322 0.5406; 0.6238 0.3186 0.5404; 0.2402 0.1269 0.5370; 0.6117 0.8214 0.5364; 0.7241 0.6127 0.5316; 0.7369 0.1076 0.5257; 0.3623 0.4848 0.4983; 0.3710 0.9795 0.4931; 0.8529 0.4579 0.4768; 0.2564 0.2575 0.4765; 0.8750 0.9360 0.4732; 0.2634 0.7541 0.4725; 0.7652 0.2375 0.4653; 0.7582 0.7326 0.4639; 0.1036 0.1040 0.4393; 0.1248 0.6094 0.4288; 0.2444 0.3881 0.4174; 0.6071 0.0518 0.4123; 0.6034 0.5689 0.4085; 0.2362 0.8768 0.4059; 0.7371 0.3615 0.4046; 0.7334 0.8540 0.3961; 0.4101 0.2166 0.3875; 0.9050 0.1587 0.3560; 0.8406 0.6857 0.3536; 0.3003 0.7352 0.3492; 0.2617 0.0128 0.3458; 0.2409 0.4989 0.3413; 0.0963 0.3185 0.3400; 0.7362 0.4797 0.3333; 0.7508 0.9867 0.3320; 0.6002 0.2746 0.3048; 0.6742 0.8085 0.2886; 0.1624 0.8786 0.2844; 0.2521 0.1400 0.2815; 0.2427 0.6198 0.2750; 0.7581 0.6133 0.2717; 0.7729 0.1169 0.2677; 0.0145 0.3793 0.2505", "Zr": "0.4313 0.6157 0.7238; 0.4732 0.1173 0.7216; 0.9510 0.4825 0.6649; 0.9635 0.9922 0.6497; 0.4541 0.3722 0.5995; 0.4613 0.8668 0.5974; 0.9554 0.7417 0.5324; 0.9712 0.2378 0.5323; 0.4654 0.6187 0.4720; 0.4684 0.1263 0.4681; 0.9532 0.4917 0.4044; 0.9597 0.9956 0.4031; 0.4606 0.3660 0.3526; 0.4690 0.8758 0.3379; 0.9986 0.7357 0.2920; 0.9669 0.2484 0.2836", "Hf": "0.4833 0.8540 0.7202; 0.5186 0.3595 0.7191; 0.9944 0.7475 0.6711; 0.0211 0.2428 0.6697; 0.5178 0.6166 0.5965; 0.5297 0.1161 0.5915; 0.0222 0.5010 0.5395; 0.0347 0.9988 0.5311; 0.5293 0.3659 0.4708; 0.5273 0.8657 0.4634; 0.0256 0.7505 0.4106; 0.0381 0.2477 0.4090; 0.5398 0.1257 0.3360; 0.5160 0.6115 0.3308; 0.0361 0.0211 0.2872; 0.0040 0.5032 0.2821"}}, "notes_on_the_results": {"doubts": ["The bare film that its change counts from is only metastable, 0.35 J/m² over one that has left the phase, in r²SCAN+rVV10."]}, "run_times": ["a crystal's r²SCAN+rVV10 relaxation in VASP, with steps from PET-MAD, 5 runs (12 to 24 atoms): 246 to 776 s each on 16 vCPUs (AMD EPYC, Intel Xeon).", "a search of the faces with the learned potential PET-MAD, 6 runs (48 to 96 atoms): 541 to 884 s each on 16 vCPUs (AMD EPYC, Intel Xeon).", "a film's r²SCAN+rVV10 relaxation in VASP, with steps from PET-MAD, 6 runs (96 atoms): 906 to 1,239 s each on 32 vCPUs (AMD EPYC).", "relaxations with the learned potential PET-MAD, 5 runs (48 to 96 atoms): 47 to 83 s each on 8 vCPUs (AMD EPYC, Intel Xeon).", "a film's single points in VASP, in r²SCAN+rVV10, r²SCAN, PBEsol and the LDA, with Bader's charges by critic2 (96 atoms): 2,667 s on 32 vCPUs (AMD EPYC).", "a film's one-shot HSE06 single point in VASP, after one in r²SCAN+rVV10 (96 atoms): 3,673 s on 32 vCPUs (Intel Xeon).", "a crystal's single points in VASP, in r²SCAN+rVV10, r²SCAN, PBEsol and the LDA, with Bader's charges by critic2, 3 runs (12 to 24 atoms): 169 to 322 s each on 16 vCPUs (AMD EPYC).", "a crystal's one-shot HSE06 single point in VASP, after one in r²SCAN+rVV10 (24 atoms): 302 s on 16 vCPUs (AMD EPYC).", "a crystal's one-shot HSE06 single point in VASP, after one in r²SCAN+rVV10, 3 runs (12 atoms): 174 to 210 s each on 8 vCPUs (AMD EPYC).", "a film's r²SCAN+rVV10 relaxation in VASP, with steps from PET-MAD, 6 runs (48 atoms): 423 to 2,193 s each on 16 vCPUs (AMD EPYC, Intel Xeon).", "a film's single points in VASP, in r²SCAN+rVV10, r²SCAN, PBEsol and the LDA, with Bader's charges by critic2 (48 atoms): 595 s on 16 vCPUs (Intel Xeon).", "a film's one-shot HSE06 single point in VASP, after one in r²SCAN+rVV10 (48 atoms): 780 s on 16 vCPUs (AMD EPYC).", "a film's HSE06 single point in VASP, after one in r²SCAN+rVV10 (48 atoms): 4,811 s on 32 vCPUs (AMD EPYC).", "a crystal's single points in VASP, in r²SCAN+rVV10, r²SCAN, PBEsol and the LDA, with Bader's charges by critic2 (12 atoms): 135 s on 8 vCPUs (AMD EPYC).", "a crystal's HSE06 single point in VASP, after one in r²SCAN+rVV10 (12 atoms): 1,441 s on 32 vCPUs (AMD EPYC)."]}